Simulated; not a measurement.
{"formula": "C14H8Br2O2", "space_group": "P2_12_12", "property": "effective masses", "method": {"name": "r²SCAN+rVV10 without spin–orbit coupling or phonons, as the bare bands' conductivity masses, averaged over each edge's carriers at 300 K", "program": "The DFT code and BoltzTraP2 26.3.1"}, "notes": ["A carrier's mass is the harmonic mean over directions.", "The distance to the next band is the least at one k-point, among the states within 0.1 eV of the edge.", "A density-of-states mass gives the effective density of states at 300 K, and can lie under the conductivity mass where a band isn't parabolic.", "Values are capped at 50 mₑ. A heavier mass is only rough, and the interpolation's noise can make it far too light.", "Coordinates of k are in the reciprocal axes of the conventional cell.", "The remaining notes are on the crystal's structure and ground state.", "In a crystal of molecules, the gap in r²SCAN+rVV10 was typically 35 to 45% narrower than by G₀W₀ in our tests."], "values": {"electron_mass_mₑ": 7.3, "electron_masses_by_direction_mₑ": {"along a": 4.3, "along c": 5.8, "along b": "over 50"}, "electron_density_of_states_mass_mₑ": 6.3, "effective_density_of_conduction_states_at_300_K_per_cm3": 4e+20, "conduction_bottom_at": "zone-boundary point k = (0.5, 0, 0)", "distance_to_the_next_conduction_band_eV": 0.0, "hole_mass_mₑ": 17, "hole_masses_by_direction_mₑ": {"along c": 10, "along a": 13, "along b": "over 50"}, "hole_density_of_states_mass_mₑ": 9.6, "effective_density_of_valence_states_at_300_K_per_cm3": 7.4e+20, "valence_top_at": "zone-boundary point k = (0.5, 0, 0)", "distance_to_the_next_valence_band_eV": 0.0}, "structure": {"cell": {"a": 5.82, "b": 26.163, "c": 3.833}, "sites": [["C", "4c", 0.006, 0.12, 0.4877], ["C", "4c", 0.0504, 0.9728, 0.4033], ["C", "4c", 0.0713, 0.6033, 0.187], ["C", "4c", 0.087, 0.0701, 0.5357], ["C", "4c", 0.1349, 0.1615, 0.5971], ["C", "4c", 0.1536, 0.6523, 0.2451], ["C", "4c", 0.2028, 0.5622, 0.2964], ["H", "4c", 0.0905, 0.4033, 0.056], ["H", "4c", 0.0733, 0.2001, 0.5582], ["H", "4c", 0.1581, 0.8739, 0.3606], ["H", "4c", 0.1412, 0.5239, 0.2484], ["O", "4c", 0.2338, 0.9674, 0.2523], ["Br", "4c", 0.0303, 0.2917, 0.0995]], "relaxed_in": "r²SCAN+rVV10", "starting_structure": "a measured one from the Crystallography Open Database"}, "ground_state": {"method": "r²SCAN+rVV10", "program": "dft", "energy_above_hull_meV_per_atom": 268, "magnetic_order": "none"}, "notes_on_the_results": {"notes": ["Electrons, whose edge lies at the zone-boundary point k = (0.5, 0, 0): 4.30 mₑ along a, 5.82 along c and 160 along b, with a harmonic mean of 7.31. Their density-of-states mass, with all bands and valleys, is 6.30 mₑ. Two bands meet at the edge, to within 5 meV.", "Holes, whose edge lies at the zone-boundary point k = (0.5, 0, 0): 10.4 mₑ along c, 12.9 along a and 320 along b, with a harmonic mean of 17.0. Their density-of-states mass, with all bands and valleys, is 9.57 mₑ. Two bands meet at the edge, to within 5 meV.", "The remaining notes are on the crystal's structure and ground state.", "Its volume ends 7% smaller than in the measured structure from which it began. The calculation leaves out thermal and zero-point expansion."], "on_the_method": {"known_error": "We have no test on crystals of molecules or on bands as narrow as its electrons' and holes', whose masses depend strongly on the functional, and whose real carriers often hop as small polarons."}}, "run_times": {"this_property": ["r²SCAN+rVV10 single point with band energies, 6 runs (52 atoms, 20 k-points): from 15 s (bands at 2 k-points) to 3.5 min (bands at 320 k-points) on 16 vCPUs (Intel Xeon), summing to 7.3 min.", "BoltzTraP2, band interpolation and Boltzmann transport (52 atoms, 6 bands, 125 irreducible k-points): 3 s on 4 vCPUs (Intel Xeon).", "Together these used 2.0 vCPU-hours."]}}